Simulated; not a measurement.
{"formula": "Nd4PdO7", "space_group": "P-1", "property": "surface energy and band edges", "of": {"face": "(1 0 0)", "termination": "O, with O at 0.35 Å and Nd at 0.86 Å beneath it as cut"}, "method": {"name": "r²SCAN on a slab", "program": "our DFT code"}, "notes": ["The cut parts a slightly buckled plane of atoms, and a face that ends in the whole plane can have very different values.", "The cut breaks 18.4 Nd–O (2.36 to 2.63 Å) bonds per nm², for the two new faces together.", "The slab is bare and stoichiometric. A learned potential (PET-OMat) chose its cut and starting positions, from which r²SCAN relaxed it.", "The remaining notes are on the crystal's structure and ground state.", "Nd is calculated as trivalent, with its 4f electrons held in the core, so their moment and levels are left out. Its PAW file is pslibrary's, regenerated with an added f projector that was set by agreement with VASP.", "In our tests on compounds of Rh, Ir, Pd, Pt or Au with oxygen or a halogen, the gap in r²SCAN was typically 30 to 50% narrower than HSE06's, which may itself be too wide."], "caution": "Some of these results are doubtful; see the notes after them.", "values": {"surface_energy_J_per_m2": null, "ionisation_energy_eV": null, "electron_affinity_eV": null}, "structure": {"cell": {"a": 6.978, "b": 7.308, "c": 7.952, "alpha": 69.51, "beta": 71.87, "gamma": 84.02}, "sites": [["Nd", "2i", 0.2098, 0.6052, 0.2688], ["Nd", "2i", 0.2073, 0.6284, 0.7853], ["Nd", "2i", 0.3323, 0.172, 0.6218], ["Nd", "2i", 0.3625, 0.142, 0.1447], ["Pd", "1a", 0, 0, 0], ["Pd", "1b", 0, 0, 0.5], ["O", "2i", 0.0499, 0.9355, 0.2576], ["O", "2i", 0.1529, 0.4163, 0.0958], ["O", "2i", 0.1553, 0.4599, 0.5998], ["O", "2i", 0.2603, 0.8603, 0.9187], ["O", "2i", 0.2925, 0.9268, 0.4925], ["O", "2i", 0.4392, 0.3399, 0.2982], ["O", "2i", 0.4917, 0.2111, 0.8241]], "relaxed_in": "r²SCAN", "starting_structure": "a calculated one from the Materials Project", "slab": {"atoms": 48, "thickness_A": 13.3, "surface_cell": {"a": 7.31, "b": 7.95, "gamma": 69.5}}}, "ground_state": {"method": "r²SCAN", "program": "our DFT code", "energy_above_hull_meV_per_atom": 4, "magnetic_order_without_4f_moments": "none"}, "notes_on_the_results": {"notes": ["More than 3.5 Å below the face, neighbouring atoms move 0.6 Å against each other as the slab relaxes, so it may no longer be a piece of this crystal. So its figures are unreliable, and none is given as a value."], "on_the_method": {"known_error": "None applies, since it gives no value."}}, "run_times": {"this_property": ["The learned potential PET-OMat, first guess at the structure, which DFT may not use (24 atoms): 9 s on 4 vCPUs (AMD EPYC).", "The learned potential PET-OMat, screening and relaxations of candidate slabs, 5 runs: from 8 s (at most 128 atoms) to 11 min (at most 128 atoms, 16 faces) on 16 vCPUs (AMD EPYC), summing to 22 min.", "Our DFT code, r²SCAN relaxation in a fixed cell, 5 runs (cell with vacuum): from 34 s (48 atoms, 9 k-points, 8 steps) to 5.3 min (192 atoms, 6 k-points, 6 steps) on 16 vCPUs (AMD EPYC), summing to 14 min.", "Our DFT code, r²SCAN single point, 13 runs: from 11 s (24 atoms, 36 k-points) to 10 min (192 atoms, 8 k-points, cell with vacuum) on 16 vCPUs, summing to 32 min.", "Our DFT code, r²SCAN single point (192 atoms, 21 k-points, cell with vacuum): 7.2 min on 32 vCPUs (AMD EPYC).", "Our DFT code, r²SCAN single point with band energies, 3 runs: from 8 s (24 atoms, 45 k-points, bands at 1 k-point) to 10 min (192 atoms, 8 k-points, bands at 11 k-points, cell with vacuum) on 16 vCPUs, summing to 20 min.", "Our DFT code, r²SCAN single point with band energies (24 atoms, 18 k-points, bands at 1 k-point): 27 s on 4 vCPUs (Intel Xeon).", "Our DFT code, HSE06 single point with band energies (24 atoms, 45 k-points, bands at 6 k-points): 9.3 min on 32 vCPUs (Intel Xeon).", "Our DFT code, HSE06 single point, out of memory (144 atoms, 2 k-points, cell with vacuum): 70 s on 16 vCPUs (AMD EPYC).", "Our DFT code, HSE06 single point (120 atoms, 3 k-points, cell with vacuum): 3.6 h on 32 vCPUs (Intel Xeon).", "Together these used 148 vCPU-hours.", "These runs were for 3 cuts of its faces together."]}}